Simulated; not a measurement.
{"material": "amorphous Ta₀.₆Hf₀.₄O₂.₃ on 4H-SiC", "family": "amorphous insulators on GaN and silicon carbide", "design": {"channel": "4H-SiC", "host": "Ta", "guest": "Hf", "share": 0.4, "nitrogen": 0}, "what": "band alignment of amorphous Ta₀.₆Hf₀.₄O₂.₃ on 4H-SiC(0001)", "method": "The line-up is the mean of 10 stacks in r²SCAN, and the insulator's edges are the median of 6 vibrating cells in dielectric-dependent PBE0. All were quenched with the learned potential PET-MAD. The channel's edges are HSE06's, with spin–orbit coupling. The code is our DFT code, but for the channel's lattice and spin–orbit shift and the permittivity, which are VASP's. The interfaces are abrupt, with no interlayer. A stack has a gap if r²SCAN gives it over 0.3 eV at its one k-point. The others are averaged in, and the barriers are unsound if they are the majority. The optical permittivity is from r²SCAN in VASP.", "check_against_measurements": {"summary": "Barriers for holes were compared with 18 photoemission values from three groups, mostly of simple oxides on GaN. A change of insulator within one group's values was 0.63 eV off, against 1.03 eV for predicting no change, but among the metal oxides alone it was hardly better than predicting no change. Barriers for electrons failed the same check (1.6 eV off, no better than no change), and oxynitrides, the interface's own dipole and the other properties are unchecked.", "properties": {"barrier for holes": {"bar": "missed, with an error in a change of 0.63 eV, where 0.5 was allowed and predicting no change gives 1.03", "least_change_taken_as_resolved": "0.65 eV"}}, "failed": {"barrier for electrons": "an error in a change of 1.63 eV, against a bar of 0.50 and 1.60 for predicting no change"}}, "known_limit": "Against 12 measured cases on GaN and SiC, ten of this method's conduction edges were within about 0.8 eV, as often high as low. MgO's was about 3 eV too low, and that of an oxide of Al and Ti 1.5 eV too high. So a change in the barrier for electrons between insulators was no better than predicting none.", "caveats": ["By our own rule, a cell is partly crystallised if its cations' strongest Bragg peak is over half a perfect crystal's. Glassy ones have 0.15 to 0.4 of it, and some lie between.", "The hybrid's gaps of these glasses can miss those of real films by about 2 eV either way. Silica's is 9.9 eV against a measured 8.9 (Afanas'ev and Stesmans, 2000), and MgO's barriers on GaN are 2.3 eV for holes and 0.1 for electrons, against a measured 1.2 and 2.8 (Supardan and colleagues, 2019)."], "percent_of_stacks_with_a_gap": 100.0, "channel_gap_ev": 3.137, "values": {"electron_barrier_ev": 0.347, "hole_barrier_ev": 2.147, "insulator_gap_ev": 5.631, "density_g_cm3": 7.55, "optical_permittivity": 4.013}, "standard_errors_of_sampling": {"electron_barrier_ev": 0.092, "hole_barrier_ev": 0.084, "insulator_gap_ev": 0.06, "density_g_cm3": 0.126, "optical_permittivity": 0.056}, "partly_crystallised_but_counted_with_the_rest": {"stacks": "0 of 10", "cells_of_the_glass": "0 of 6"}, "definitions": "The barrier for holes is the channel's valence edge less the insulator's, and that for electrons is the insulator's conduction edge less the channel's. By our own rule, the glass's valence edge passes over one filled level for every 20 anions, which in oxides usually puts it 0.2 to 0.7 eV under the highest, and with nitrogen can put it further. Its conduction edge passes over up to as many empty levels that are spread over fewer than ten atoms.", "run_times": ["r²SCAN and HSE06 on the channel's crystal in our DFT code (8 atoms): 8 s on 16 vCPUs (Intel Xeon).", "melt, quench and vibrations of the glass with PET-MAD, 6 runs (99 atoms): 2,014 to 2,420 s each on 4 vCPUs (AMD EPYC).", "r²SCAN relaxation of the glass in our DFT code, 6 runs (99 atoms): 110 to 450 s each on 16 vCPUs (AMD EPYC, Intel Xeon).", "levels of the glass in our DFT code, once with HSE06 and twice with dielectric-dependent PBE0, 6 runs (99 atoms): 310 to 580 s each on 16 vCPUs (AMD EPYC, Intel Xeon).", "melt and quench of the insulator on the channel with PET-MAD, 10 runs (279 atoms): 1,137 to 3,322 s each on 16 vCPUs (AMD EPYC, Intel Xeon).", "r²SCAN relaxation of the stack in our DFT code, 10 runs (375 atoms): 276 to 710 s each on 16 vCPUs (AMD EPYC, Intel Xeon)."]}